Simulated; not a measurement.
{"formula": "NbMn4Zn", "space_group": "F-43m", "property": "a calculation that gave no result", "of": {"calculation": "magnetocrystalline anisotropy", "settings": {"functional": "r2SCAN", "self-consistent": false}}, "method": {"name": "magnetocrystalline anisotropy, for the crystal as relaxed in r²SCAN", "program": "dft"}, "notes": ["The remaining notes are on the crystal's structure and ground state.", "r²SCAN can give a metal moments that are too large, or that the real one lacks, and can choose the wrong order."], "caution": "The crystal's structure or ground state is in some doubt; see the notes after the results.", "structure": {"cell": {"a": 6.872}, "sites": [["Nb", "4a", 0, 0, 0], ["Mn", "16e", 0.6236, 0.6236, 0.6236], ["Zn", "4c", 0.25, 0.25, 0.25]], "relaxed_in": "r²SCAN", "starting_structure": "a calculated one from the Alexandria database"}, "ground_state": {"method": "r²SCAN", "program": "dft", "energy_above_hull_meV_per_atom": 132, "magnetic_order": "antiferromagnetic"}, "notes_on_the_results": {"notes": ["The anisotropy is not settled, since the spins' response to spin–orbit coupling comes out unstable. An unstable response may be the method's fault, or the calculated collinear order may be no minimum.", "The remaining notes are on the crystal's structure and ground state.", "In its magnetic order, a distortion strains the crystal by up to 0.6% and shifts atoms by up to 0.03 Å, which is averaged out in the structure that is given."]}, "run_times": {"this_calculation": ["r²SCAN single point with force-theorem magnetic anisotropy, stopped by an error, 3 runs (12 atoms, 256 k-points, spin-polarised): 53 to 92 s each on 16 vCPUs (AMD EPYC), summing to 3.6 min."]}}